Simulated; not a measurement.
{"material": "amorphous SiO₂/largely crystalline HfO₂ with an oxide layer of 75% Ba and 25% Ta", "family": "dipole layers between amorphous silica and largely crystalline hafnia", "design": {"dopant": "Ta", "codopant": "Ba", "share": 75}, "added_cations_1e14_per_cm2": {"Ba": 5.44, "Ta": 1.81}, "method": "Learned potentials made this structure. NEP89 quenched the two films, and PET-MAD relaxed them, and then, with every mass set to 25 u, melted the middle of the stack at 5000 K, held it at 3200 K for 4.5 ps, cooled it to 1400 K in 9 ps and then to 100 K, and relaxed it. r²SCAN at 500 eV (PAW, Γ point, dipole correction) then relaxed it for up to 12 steps, towards 0.12 eV/Å. Atoms tagged 0 stayed where the potentials put them, and those tagged 2 moved as one body. The undoped stacks' and crystalline oxides' values were calculated beforehand in the DFT code, with the same PAW files. A threshold shift is the vacuum step of a blank, which is the same stack with a layer of HfO₂, less this stack's.", "check_against_measurements": "This method missed its check: for six elements, differences between mean shifts were 0.32 V off, where 0.25 was allowed and predicting no change gives 0.44. That supports a large change's direction, and not its size. The other quantities are unchecked. No measured shift was compared for Ba.", "limits": "There is no silicon channel, gate metal or fixed charge, and the layer was put at the interface by hand. The potentials have no explicit long-range electrostatics. PET-MAD's energies favour large dipoles more than r²SCAN's do, so it probably exaggerates differences between layers. The slab's free faces can set its gap. The melt's height is fixed by an assumed volume for each oxide, which the added thickness mostly repeats.", "note": "This is one small glass. Its step scatters from glass to glass by 0.6 to 1.2 V, depending on the layer, so only the mean of many is a prediction. A state's shares are as the DFT code divides it among the atoms, and another division would give other shares.", "zero_of_the_shifts": "The blank only adds HfO₂ to HfO₂, which should shift nothing, yet its vacuum step lies 0.26 ± 0.05 V from that of the stack with no layer, for an unknown cause. So the zero of these shifts is unsure by about that much, and those from the blank were mostly more negative than the measured ones.", "threshold_shift_of_all_cells_V": {"mean": -1.09, "standard_error": 0.079, "cells": 127, "mean_from_the_stack_with_no_layer": -0.825}, "r2SCAN": {"vacuum_step_hafnia_less_silica_eV": -0.69, "slab_gap_eV": 3.981, "highest_filled_state_shares": {"Si": 0.02, "O": 0.93, "Hf": 0.01, "Ba": 0.04, "Ta": 0.0}, "lowest_empty_state_shares": {"Si": 0.02, "O": 0.38, "Hf": 0.02, "Ba": 0.02, "Ta": 0.56}, "threshold_shift_V": -1.105, "largest_force_left_eV_per_angstrom": 0.165, "dopants": {"Ba": {"effective_coordination_number": 5.16, "oxygen_bond_angstrom": 2.659, "share_of_its_oxygens_on_Si": 0.45, "share_of_its_oxygens_on_Hf": 0.52}, "Ta": {"effective_coordination_number": 4.63, "oxygen_bond_angstrom": 1.92, "share_of_its_oxygens_on_Si": 0.27, "share_of_its_oxygens_on_Hf": 0.64}}, "Si_O_Si_bridges": 44, "oxygens_on_one_Si": 9, "O_O_bonds": 0}, "structure_from_the_learned_potentials": {"cell_angstrom": [10.5, 10.5, 30.0], "elements": "Si O O Si O O Si O O O O O O O O O O O Si Si O Si O O O O Si Si O O Si O O Si Si O Si O Si Si O O O O Si Si O O O O O O O Si Si O O O Si Si Si O O Si O O O Si O O O Si O O O O Hf O O O O Hf O O O O Hf O O O O O O Hf O Hf O O Hf O O O O Hf Hf Hf Hf Hf O Hf Hf Hf Hf O Hf Hf Hf O Hf O O O O Hf O Hf O O O O O O O O O O Hf O O Hf O Hf O O O O O Ba O O O Ba Ta O Ba O O O Ba Ta Ba O Ba", "tags": "0010011010001101100100001001101110110010011110000110110111001001011101011112112111121122221212222122122211212111212211221112211122121222112221121111111111111111111", "positions_angstrom": [[9.808, 4.388, 6.173], [6.827, 3.411, 7.967], [10.234, 7.318, 11.995], [0.954, 9.727, 6.62], [6.502, 7.398, 5.624], [5.076, 7.198, 9.99], [3.002, 4.516, 9.399], [2.878, 5.903, 8.529], [8.586, 7.584, 9.949], [0.759, 0.532, 5.635], [5.803, 4.938, 6.176], [9.678, 7.114, 7.628], [5.482, 5.864, 12.282], [4.86, 9.822, 10.947], [9.866, 4.404, 7.788], [3.09, 8.365, 9.523], [9.566, 3.054, 10.118], [4.779, 7.23, 7.461], [6.358, 0.833, 6.608], [9.522, 1.668, 10.928], [8.28, 4.0, 5.779], [10.03, 7.358, 6.065], [0.396, 3.266, 5.68], [7.738, 0.859, 7.507], [6.348, 4.169, 10.372], [0.888, 8.255, 5.939], [6.811, 3.658, 6.37], [10.351, 9.736, 14.548], [2.766, 0.397, 11.726], [4.859, 0.7, 7.324], [10.425, 4.164, 9.287], [3.544, 7.528, 12.031], [4.596, 1.903, 12.057], [3.263, 0.778, 7.759], [5.772, 3.144, 9.233], [3.336, 5.005, 10.922], [3.914, 7.117, 8.804], [10.159, 9.804, 7.642], [8.064, 0.379, 13.155], [6.037, 6.415, 6.82], [4.265, 3.652, 8.786], [8.03, 5.796, 11.766], [5.535, 1.674, 9.864], [1.535, 3.819, 9.312], [4.221, 8.366, 10.792], [0.844, 1.93, 6.485], [7.196, 6.24, 7.978], [6.655, 10.052, 5.627], [10.175, 5.834, 5.498], [6.852, 3.853, 12.948], [10.151, 5.516, 10.101], [2.39, 1.992, 7.048], [9.251, 0.493, 9.779], [4.181, 0.856, 10.74], [7.415, 8.677, 6.022], [7.744, 9.463, 12.6], [0.421, 1.383, 11.67], [3.204, 0.884, 9.371], [9.21, 0.554, 8.154], [8.287, 7.394, 8.396], [6.683, 4.933, 11.724], [6.299, 2.237, 5.764], [8.869, 8.301, 5.377], [1.588, 0.864, 12.774], [10.222, 1.77, 7.685], [3.275, 5.21, 13.536], [9.26, 0.485, 14.268], [3.832, 5.886, 12.213], [7.6, 8.695, 7.664], [8.318, 1.552, 12.005], [2.43, 9.941, 7.288], [9.3, 6.534, 11.036], [4.256, 5.526, 18.773], [6.221, 10.013, 17.274], [2.897, 7.953, 20.402], [6.25, 9.032, 24.612], [4.326, 7.329, 16.793], [0.946, 5.602, 18.811], [2.752, 9.035, 24.614], [9.813, 0.297, 21.012], [6.29, 0.177, 20.935], [9.684, 9.478, 19.5], [2.712, 6.244, 16.167], [4.496, 6.629, 22.609], [9.861, 5.491, 20.98], [6.25, 8.048, 20.697], [4.494, 2.631, 24.185], [9.748, 6.593, 24.57], [0.998, 9.354, 22.8], [2.748, 3.78, 24.623], [6.249, 5.509, 20.964], [6.246, 1.338, 24.556], [8.209, 5.63, 18.952], [2.748, 10.469, 23.08], [0.99, 1.383, 22.6], [6.25, 10.47, 23.083], [4.494, 1.379, 22.6], [2.963, 3.59, 17.061], [9.749, 10.473, 23.086], [9.75, 9.037, 24.618], [6.174, 2.546, 19.942], [4.499, 9.352, 22.794], [7.998, 1.382, 22.604], [4.5, 7.885, 24.19], [0.987, 1.68, 20.434], [7.865, 1.608, 20.524], [0.996, 2.631, 24.19], [9.77, 4.309, 19.14], [6.243, 3.78, 24.613], [0.988, 6.827, 20.511], [4.677, 6.733, 20.394], [7.925, 6.859, 20.497], [8.001, 7.886, 24.191], [0.666, 10.055, 15.899], [6.246, 5.22, 23.089], [2.747, 5.221, 23.096], [2.629, 4.33, 18.965], [8.055, 8.365, 18.897], [0.999, 7.887, 24.195], [9.746, 1.341, 24.561], [9.514, 2.77, 20.481], [5.261, 5.562, 16.006], [2.631, 0.297, 20.945], [9.748, 5.223, 23.097], [8.002, 6.631, 22.608], [2.562, 9.48, 19.173], [0.784, 8.299, 18.983], [9.02, 3.472, 17.545], [7.999, 4.105, 22.803], [8.002, 9.354, 22.798], [2.636, 5.441, 20.91], [2.748, 6.592, 24.566], [4.428, 10.5, 19.102], [2.744, 1.338, 24.551], [0.997, 4.107, 22.808], [6.251, 6.59, 24.561], [3.63, 4.641, 15.463], [8.098, 0.343, 19.03], [4.494, 4.102, 22.798], [7.996, 2.634, 24.19], [9.746, 3.782, 24.622], [4.551, 1.425, 20.51], [4.957, 8.35, 15.308], [0.994, 6.634, 22.612], [4.802, 2.873, 14.899], [1.939, 1.739, 14.038], [9.689, 8.024, 20.874], [0.561, 7.395, 16.57], [3.062, 2.733, 20.171], [9.598, 8.337, 14.714], [0.948, 3.04, 18.922], [0.726, 9.08, 10.652], [6.37, 9.474, 18.966], [0.904, 0.316, 18.95], [7.2, 7.629, 14.108], [2.978, 8.822, 17.339], [5.257, 7.86, 18.546], [6.71, 0.979, 13.964], [6.489, 4.143, 17.84], [5.727, 2.436, 13.398], [3.981, 0.113, 15.735], [0.906, 9.899, 13.242], [0.385, 2.022, 16.446]]}, "structure_after_r2SCAN": {"cell_angstrom": [10.5, 10.5, 30.0], "elements": "Si O O Si O O Si O O O O O O O O O O O Si Si O Si O O O O Si Si O O Si O O Si Si O Si O Si Si O O O O Si Si O O O O O O O Si Si O O O Si Si Si O O Si O O O Si O O O Si O O O O Hf O O O O Hf O O O O Hf O O O O O O Hf O Hf O O Hf O O O O Hf Hf Hf Hf Hf O Hf Hf Hf Hf O Hf Hf Hf O Hf O O O O Hf O Hf O O O O O O O O O O Hf O O Hf O Hf O O O O O Ba O O O Ba Ta O Ba O O O Ba Ta Ba O Ba", "tags": "0010011010001101100100001001101110110010011110000110110111001001011101011112112111121122221212222122122211212111212211221112211122121222112221121111111111111111111", "positions_angstrom": [[9.808, 4.388, 6.173], [6.827, 3.411, 7.967], [10.199, 7.22, 12.076], [0.954, 9.727, 6.62], [6.502, 7.398, 5.624], [5.094, 7.216, 9.964], [3.022, 4.525, 9.409], [2.878, 5.903, 8.529], [8.63, 7.564, 9.943], [0.759, 0.532, 5.635], [5.803, 4.938, 6.176], [9.678, 7.114, 7.628], [5.574, 5.898, 12.195], [4.894, 9.818, 10.917], [9.866, 4.404, 7.788], [3.075, 8.35, 9.544], [9.616, 3.098, 10.122], [4.779, 7.23, 7.461], [6.358, 0.833, 6.608], [9.577, 1.7, 10.908], [8.28, 4.0, 5.779], [10.03, 7.358, 6.065], [0.396, 3.266, 5.68], [7.738, 0.859, 7.507], [6.349, 4.118, 10.355], [0.888, 8.255, 5.939], [6.811, 3.658, 6.37], [10.5, 9.915, 14.693], [2.823, 0.409, 11.723], [4.859, 0.7, 7.324], [10.48, 4.179, 9.268], [3.6, 7.534, 12.043], [4.639, 1.956, 11.948], [3.263, 0.778, 7.759], [5.768, 3.12, 9.211], [3.361, 5.025, 10.928], [3.914, 7.117, 8.804], [10.159, 9.804, 7.642], [8.267, 0.384, 13.131], [6.037, 6.415, 6.82], [4.265, 3.652, 8.786], [8.11, 5.686, 11.643], [5.569, 1.628, 9.79], [1.573, 3.799, 9.29], [4.234, 8.368, 10.784], [0.844, 1.93, 6.485], [7.196, 6.24, 7.978], [6.655, 10.052, 5.627], [10.175, 5.834, 5.498], [6.927, 3.855, 12.912], [10.287, 5.563, 10.051], [2.39, 1.992, 7.048], [9.243, 0.529, 9.775], [4.201, 0.846, 10.711], [7.415, 8.677, 6.022], [8.237, 9.479, 12.459], [0.473, 1.337, 11.605], [3.207, 0.892, 9.362], [9.21, 0.554, 8.154], [8.287, 7.394, 8.396], [6.726, 4.903, 11.678], [6.299, 2.237, 5.764], [8.869, 8.301, 5.377], [1.673, 0.966, 12.756], [10.222, 1.77, 7.685], [3.465, 5.234, 13.561], [9.35, 0.573, 14.332], [3.926, 5.897, 12.202], [7.6, 8.695, 7.664], [8.404, 1.637, 12.03], [2.43, 9.941, 7.288], [9.358, 6.488, 10.994], [4.984, 5.87, 18.622], [7.155, 10.293, 17.236], [3.65, 8.237, 20.331], [7.007, 9.321, 24.506], [5.006, 7.426, 16.818], [1.693, 5.895, 18.718], [3.509, 9.324, 24.508], [10.601, 0.591, 20.899], [7.02, 0.438, 20.795], [10.46, 9.783, 19.377], [3.369, 6.396, 16.158], [5.254, 6.918, 22.504], [10.6, 5.791, 20.872], [7.019, 8.337, 20.63], [5.252, 2.92, 24.08], [10.506, 6.882, 24.465], [1.756, 9.643, 22.695], [3.506, 4.069, 24.518], [7.0, 5.795, 20.838], [7.003, 1.628, 24.451], [8.967, 5.945, 18.839], [3.506, 10.758, 22.974], [1.748, 1.672, 22.495], [7.008, 10.759, 22.978], [5.252, 1.668, 22.494], [3.712, 3.762, 17.063], [10.507, 10.762, 22.981], [10.507, 9.326, 24.513], [6.921, 2.818, 19.844], [5.257, 9.641, 22.689], [8.756, 1.672, 22.499], [5.258, 8.174, 24.084], [1.76, 1.945, 20.344], [8.619, 1.908, 20.436], [1.753, 2.92, 24.085], [10.521, 4.606, 19.045], [7.001, 4.069, 24.508], [1.738, 7.124, 20.414], [5.444, 7.034, 20.308], [8.706, 7.147, 20.404], [8.759, 8.175, 24.085], [0.781, 10.285, 16.046], [7.004, 5.509, 22.984], [3.504, 5.51, 22.99], [3.367, 4.619, 18.91], [8.813, 8.648, 18.836], [1.756, 8.177, 24.09], [10.504, 1.63, 24.455], [10.227, 3.078, 20.373], [5.901, 5.641, 15.859], [3.408, 0.568, 20.837], [10.506, 5.512, 22.991], [8.759, 6.92, 22.503], [3.322, 9.733, 19.072], [1.552, 8.58, 18.899], [9.775, 3.785, 17.443], [8.757, 4.394, 22.698], [8.76, 9.643, 22.692], [3.398, 5.722, 20.798], [3.506, 6.881, 24.461], [5.146, 10.843, 18.9], [3.502, 1.627, 24.446], [1.755, 4.396, 22.703], [7.009, 6.879, 24.455], [4.218, 4.784, 15.418], [8.885, 0.638, 18.972], [5.251, 4.392, 22.693], [8.754, 2.923, 24.085], [10.503, 4.071, 24.517], [5.29, 1.699, 20.392], [5.768, 8.438, 15.395], [1.752, 6.923, 22.507], [5.006, 2.83, 14.729], [1.962, 2.013, 13.879], [10.455, 8.334, 20.768], [1.237, 7.642, 16.504], [3.827, 3.022, 20.098], [9.919, 8.435, 14.832], [1.697, 3.346, 18.887], [0.667, 9.104, 10.851], [7.167, 9.748, 18.94], [1.704, 0.608, 18.841], [7.745, 7.53, 13.996], [3.67, 8.982, 17.249], [5.966, 8.198, 18.49], [6.794, 0.822, 13.822], [7.257, 4.422, 17.783], [5.881, 2.346, 13.233], [5.086, 0.286, 16.032], [1.036, 10.042, 13.365], [1.097, 2.265, 16.389]]}, "run_times": ["melt and quench of 2 cells with the learned potential PET-MAD, 64 runs (163 atoms): 2,052 to 5,131 s each on 4 vCPUs (AMD EPYC, Intel Xeon).", "r²SCAN relaxation, 128 runs (163 atoms): 124 to 1,197 s each on 16 vCPUs (AMD EPYC, Intel Xeon).", "HSE06 single point, 4 runs (163 atoms): 412 to 1,347 s each on 16 vCPUs (AMD EPYC, Intel Xeon)."]}